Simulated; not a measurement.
{"title": "W dissolved in MoSi₂", "series": ["Guests in MoSi₂, between the sites", "Guests in MoSi₂, on the Mo site", "Guests in MoSi₂, on the Si site", "W in silicides, between the sites", "W in silicides, on a metal's site", "W in silicides, on a non-metal's site"], "method": "Plane-wave PAW DFT in our DFT code, in a neutral periodic cell of the ideal crystal, of fixed size, at 0 K, with no zero-point energy or spin–orbit coupling. The learned potential PET-OMat-S 1.0 proposed starting structures, and gives none of the values. r²SCAN relaxed them with quicker settings: a 2×2×2 k-mesh, a smearing of 0.2 eV, coarser grids, larger cores for a host's late metals, and plane waves that fade out around 390 eV. r²SCAN's energies are single points at those structures, on a 5×5×5 mesh (interpolated from a coarser one) with that cutoff at 450 eV and a search for lower electronic and magnetic states, and are extrapolated from a smearing of 0.1 eV to none. PBEsol, RPBE and optB86b-vdW gave single points on the coarse mesh, with spin only where r²SCAN has moments and with those structures stretched to each one's own lattice, and take r²SCAN's correction for the mesh.", "definitions": "A solution energy is that of putting one guest atom in the crystal, and is positive where that costs energy. The guest comes from body-centred cubic W. A removed host atom goes to a reservoir at either of two limits. Each is where the host meets that pure element (body-centred cubic Mo; diamond-cubic Si) or, if that comes first, where the other element's vacancies cost nothing. Each method has its own limits, which are named as in r²SCAN. These are outer bounds, which ignore antisites, the host's other compounds and any that the guest would form. A relaxation volume is by how much the defect would swell the crystal at a fixed shape (which the bulk modulus also assumes), from the cell's pressure. The strain energy is roughly what that swelling would take off the solution energy, and hasn't been taken off. A route's highest saddle includes the making of any vacancy, and so is its activation energy in equilibrium, along its easiest direction. Routes and sites that aren't listed aren't compared, and may be lower.", "known_errors": "These solution energies haven't been checked against measurements. Interstitials' barriers in compounds haven't been checked against measurements. In compounds, activation energies were on average 51% off the measured ones, and 9 of 10 were too high. That misses our mark for the values. In tests, a final mesh 1.6 times as dense moved 9 solution energies by 0.03 eV on average (0.9% of their size, and 0.06 eV at most). Cells of twice the size moved 15 solution energies by 0.05 eV on average (1.4% of their size, and 0.19 eV at most). VASP in our DFT code's place moved 9 solution energies by 0.01 eV on average (0.3% of their size, and 0.03 eV at most).", "doubts": ["Some of these results are doubtful; see the notes after them."], "host": {"name": "MoSi₂", "structure": "tetragonal MoSi₂ type", "space_group": "I4/mmm (139)", "r²SCAN lattice constants, Å": [3.202, 3.202, 7.819], "r²SCAN bulk modulus, GPa": 219, "supercell": "192 sites, at least 15.01 Å from their images", "formation energy, eV per atom": {"r²SCAN": -0.47, "PBEsol": -0.6, "RPBE": -0.46, "optB86b-vdW": -0.46}, "r²SCAN mean Bader charges, e": {"Mo": 0.15, "Si": -0.08}, "r²SCAN chemical potentials, in eV from the pure elements'": {"Mo-rich": {"Mo": 0.0, "Si": -0.71}, "Si-rich": {"Mo": -1.41, "Si": 0.0}}}, "sites": {"on the Mo site": {"solution energy, eV": {"against pure Mo": {"r²SCAN": 0.47, "PBEsol": 0.45, "RPBE": 0.46, "optB86b-vdW": 0.44}, "Mo-rich": {"r²SCAN": 0.47, "PBEsol": 0.45, "RPBE": 0.46, "optB86b-vdW": 0.44}, "Si-rich": {"r²SCAN": -0.95, "PBEsol": -1.35, "RPBE": -0.92, "optB86b-vdW": -0.93}}, "agreement": "r²SCAN, PBEsol, RPBE and optB86b-vdW put its value against pure Mo from 0.44 to 0.47 eV, a spread of 6% of r²SCAN's value.", "in r²SCAN": {"guest's nearest atoms' distances, Å": {"Si": [2.61, 2.61, 2.61, 2.61, 2.61, 2.61, 2.61, 2.61, 2.62, 2.62], "Mo": [3.2, 3.2, 3.2, 3.2]}, "guest's Bader charge, e": 0.06, "guest's Bader volume, Å³": 15.3, "guest's moment, μB": 0.0, "relaxation volume, Å³": 0.2, "those distances in the perfect crystal, Å": {"Si": [2.6, 2.6, 2.6, 2.6, 2.6, 2.6, 2.6, 2.6, 2.62, 2.62], "Mo": [3.2, 3.2, 3.2, 3.2]}, "guest's distance from the site, Å": 0.0, "largest move of a host atom, Å": 0.0, "strain energy of the fixed cell, eV": 0.0, "atoms around the guest (x y z from it, Å)": "Si -1.60 1.60 -1.29; Si 1.60 1.60 1.29; Si -1.60 -1.60 -1.29; Si 1.60 1.60 -1.29; Si 1.60 -1.60 -1.29; Si -1.60 -1.60 1.29; Si 1.60 -1.60 1.29; Si -1.60 1.60 1.29; Si 0.00 0.00 -2.62; Si 0.00 0.00 2.62; Mo 0.00 -3.20 0.00; Mo -3.20 0.00 0.00; Mo 0.00 3.20 0.00; Mo 3.20 0.00 0.00"}}, "on the Si site": {"solution energy, eV": {"against pure Si": {"r²SCAN": 3.72, "PBEsol": 3.79, "RPBE": 3.46, "optB86b-vdW": 3.5}, "Mo-rich": {"r²SCAN": 3.01, "PBEsol": 2.89, "RPBE": 2.77, "optB86b-vdW": 2.81}, "Si-rich": {"r²SCAN": 3.72, "PBEsol": 3.79, "RPBE": 3.46, "optB86b-vdW": 3.5}}, "agreement": "r²SCAN, PBEsol, RPBE and optB86b-vdW put its value against pure Si from 3.46 to 3.79 eV, a spread of 9% of r²SCAN's value.", "in r²SCAN": {"guest's nearest atoms' distances, Å": {"Mo": [2.61, 2.62, 2.62, 2.62, 2.62], "Si": [2.63, 2.69, 2.69, 2.69, 2.69, 3.2, 3.2, 3.21, 3.21]}, "guest's Bader charge, e": 0.39, "guest's Bader volume, Å³": 14.6, "guest's moment, μB": 0.0, "relaxation volume, Å³": 7.1, "those distances in the perfect crystal, Å": {"Si": [2.58, 2.63, 2.63, 2.63, 2.63, 3.2, 3.2, 3.2, 3.2], "Mo": [2.6, 2.6, 2.6, 2.6, 2.62]}, "guest's distance from the site, Å": 0.01, "largest move of a host atom, Å": 0.06, "strain energy of the fixed cell, eV": 0.01, "atoms around the guest (x y z from it, Å)": "Mo -1.61 -1.60 -1.30; Mo 1.61 -1.60 -1.30; Mo 0.00 0.00 2.62; Mo -1.60 1.61 -1.30; Mo 1.61 1.61 -1.30; Si 0.00 0.00 -2.63; Si -1.64 -1.64 1.37; Si 1.64 -1.64 1.37; Si -1.64 1.64 1.37; Si 1.64 1.64 1.37; Si 0.00 -3.20 0.02; Si -3.20 0.00 0.02; Si 3.21 0.00 0.02; Si 0.00 3.21 0.02"}}, "added, as an interstitial": {"solution energy, eV": {"r²SCAN": 7.97, "PBEsol": 7.95, "RPBE": 7.49, "optB86b-vdW": 7.52}, "agreement": "r²SCAN, PBEsol, RPBE and optB86b-vdW put it from 7.49 to 7.97 eV, a spread of 6% of r²SCAN's value.", "in r²SCAN": {"form": "The guest is on a site of Mo, 0.26 Å from its centre. Empty or shared site: Si (2.9 Å from the guest). An atom of Mo (2.5 Å from the guest) lies off the sites, 2.36 Å from an atom of Si. An atom of Si (4.1 Å from the guest) lies off the sites, 2.19 Å from an atom of Si.", "guest's nearest atoms' distances, Å": {"Si": [2.46, 2.52, 2.53, 2.54, 2.62, 2.64, 2.7, 2.78, 2.84], "Mo": [2.48, 3.05, 3.13]}, "guest's moment, μB": 0.0, "relaxation volume, Å³": 28.2, "atoms around the guest (x y z from it, Å)": "Si 1.46 -1.56 -1.22; Mo -1.82 0.76 1.50; Si 1.42 1.70 -1.19; Si -0.18 0.07 -2.52; Si 1.46 -1.54 1.39; Si 1.47 1.67 1.38; Si -1.81 -1.50 -1.21; Si -1.81 1.66 -1.12; Si -1.81 -1.64 1.33; Si 0.02 0.11 2.84; Mo 3.05 0.09 0.12; Mo -0.19 -3.12 0.11; Mo -0.18 3.30 0.16", "strain energy of the fixed cell, eV": 0.21}}}, "compared": {"Mo-rich": {"lowest of these sites": {"r²SCAN": "Mo site", "PBEsol": "Mo site", "RPBE": "Mo site", "optB86b-vdW": "Mo site"}, "each route's highest saddle over the guest on its lowest site, eV": {"as an interstitial": {"r²SCAN": 8.99, "PBEsol": 8.79, "RPBE": 8.39, "optB86b-vdW": 8.42}, "by Mo vacancies": {"r²SCAN": 10.76, "PBEsol": 10.45, "RPBE": 9.79, "optB86b-vdW": 9.9}}, "lowest of these routes": {"r²SCAN": "as an interstitial", "PBEsol": "as an interstitial", "RPBE": "as an interstitial", "optB86b-vdW": "as an interstitial"}}, "Si-rich": {"lowest of these sites": {"r²SCAN": "Mo site", "PBEsol": "Mo site", "RPBE": "Mo site", "optB86b-vdW": "Mo site"}, "each route's highest saddle over the guest on its lowest site, eV": {"as an interstitial": {"r²SCAN": 10.4, "PBEsol": 10.59, "RPBE": 9.77, "optB86b-vdW": 9.8}, "by Mo vacancies": {"r²SCAN": 9.35, "PBEsol": 8.65, "RPBE": 8.41, "optB86b-vdW": 8.53}}, "lowest of these routes": {"r²SCAN": "by Mo vacancies", "PBEsol": "by Mo vacancies", "RPBE": "by Mo vacancies", "optB86b-vdW": "by Mo vacancies"}}}, "notes_on_the_results": {"doubts": ["The route as an interstitial has doubts, which its own record lists.", "The route by Mo vacancies has doubts, which its own record lists."]}, "run_times": ["r²SCAN relaxation of the perfect supercell, in our DFT code (192 atoms): 129 s on 16 vCPUs (AMD EPYC).", "r²SCAN single points at the full cutoff, on the fine mesh with a search for lower electronic states, and on the coarse mesh, in our DFT code, 9 runs (192 to 193 atoms): 686 to 1,047 s each on 32 vCPUs (AMD EPYC, Intel Xeon).", "single points in PBEsol, RPBE, optB86b-vdW, in our DFT code, 4 runs (192 to 193 atoms): 216 to 1,502 s each on 8 vCPUs (AMD EPYC).", "relaxations of a reference crystal or molecule in each functional, in our DFT code, 8 runs (1 to 8 atoms): 5 to 59 s each on 8 vCPUs (AMD EPYC).", "a search for single sites' forms with the learned potential PET-OMat-S 1.0, which only proposes structures, 2 runs (192 atoms): 84 to 94 s each on 4 vCPUs (AMD EPYC).", "r²SCAN relaxations of one site, in our DFT code, 2 runs (192 atoms): 441 to 571 s each on 8 vCPUs (AMD EPYC).", "a search for forms and paths with the learned potential PET-OMat-S 1.0, which only proposes structures (193 atoms): 2,165 s on 8 vCPUs (AMD EPYC).", "a stretch of the search for the lowest path, which is many r²SCAN relaxations and elastic bands, in our DFT code, 9 runs (193 atoms): 3 to 4,756 s each on 16 vCPUs (AMD EPYC)."]}